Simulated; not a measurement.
{"formula": "CeVO3", "space_group": "P2_1/c", "property": "magnetic ground state among collinear orders", "method": {"name": "r²SCAN+U (U = 1 eV on Ce and 1 eV on V)", "program": "dft", "known_error": "On oxides and halides with a U in our tests, it told rightly whether a magnet has a net moment or is an antiferromagnet in 158 of 184, missed measured ordered moments by 0.3 μB on average, and gave an order to 10 of 11 that really have none."}, "notes": ["The moments are spins alone, and a site's is that within a sphere whose radius is about 0.4 of its atom's shortest bond.", "A label such as V2 counts that element's sites, in the structure's order.", "In our tests on oxides, the gap in r²SCAN with a U missed measured ones by 0.5 eV on average, and was about as often too wide as too narrow.", "With a U, an order of the d orbitals can distort a crystal far more than it really does."], "caution": "Some of these results are doubtful; see the notes after them.", "values": {"magnetic_order": "ferrimagnetic", "kind_of_order_is_decided_in_this_method": false, "net_moment_μB_per_formula_unit": 1.0, "magnetisation_T": 0.19, "site_moments_μB": {"Ce": 0.95, "V2": [1.46, -1.46], "V1": [1.47, -1.47]}, "list_of_orders": [{"order": "spins opposed in half of the V–V pairs at 3.88 Å, half at 3.94 Å, half of the Ce–Ce pairs at 3.86 Å, none at 3.89 Å and half of the Ce–V pairs at 3.23 Å", "energy_meV_per_magnetic_atom": -4.9}, {"order": "the ground state's order (spins opposed in none of the V–V pairs at 3.88 Å, all at 3.94 Å, none of the Ce–Ce pairs at 3.86 Å, none at 3.89 Å and half of the Ce–V pairs at 3.23 Å)", "energy_meV_per_magnetic_atom": -4.5}, {"order": "spins opposed in none of the V–V pairs at 3.88 Å, all at 3.94 Å, none of the Ce–Ce pairs at 3.86 Å, all at 3.89 Å and half of the Ce–V pairs at 3.23 Å", "energy_meV_per_magnetic_atom": -4.4}, {"order": "parallel spins", "energy_meV_per_magnetic_atom": 0}, {"order": "spins opposed in all of the V–V pairs at 3.88 Å, all at 3.94 Å, none of the Ce–Ce pairs at 3.86 Å, none at 3.89 Å and none of the Ce–V pairs at 3.23 Å", "energy_meV_per_magnetic_atom": 3.6}, {"order": "Ce opposed to V (spins opposed in none of the V–V pairs at 3.88 Å, none at 3.94 Å, none of the Ce–Ce pairs at 3.86 Å, none at 3.89 Å and all of the Ce–V pairs at 3.23 Å)", "energy_meV_per_magnetic_atom": 7.2}]}, "structure": {"cell": {"a": 7.709, "b": 5.515, "c": 5.655, "beta": 90.19}, "sites": [["Ce", "4e", 0.2501, 0.0102, 0.459], ["V", "2a", 0, 0, 0], ["V", "2b", 0.5, 0, 0], ["O", "4e", 0.0419, 0.2108, 0.7023], ["O", "4e", 0.25, 0.5784, 0.5181], ["O", "4e", 0.4574, 0.2016, 0.7134]], "relaxed_in": "r²SCAN+U (U = 1 eV on Ce and 1 eV on V)", "starting_structure": "a measured one from the Crystallography Open Database"}, "measured": ["The measured magnetic order of its V atoms is antiferromagnetic, in a C-type pattern (quoted by Reul et al., arXiv:1205.5048, 2012).", "A real order can be non-collinear, or repeat over a longer distance than any of the few arrangements that are calculated."], "ground_state": {"method": "r²SCAN+U", "program": "dft", "energy_above_hull_meV_per_atom": 0}, "notes_on_the_results": {"notes": ["By their coarse meshes of k-points, the list's energies can be several meV off.", "The crystal's structure is within 0.1 Å of space group Pnma.", "The crystal's relaxation began in space group Pnma with 20 atoms in the primitive cell, and didn't keep that symmetry.", "One compound that might be among its lowest competing phases, Ce₁₆O₂₇ (from the Materials Project, space group P1, with 86 atoms in its primitive cell), went uncalculated, so the energy above the hull may be too low.", "Learned potentials relaxed some other structures of this formula and put them higher, and DFT didn't calculate them, so one may still be lower.", "The magnetic order is undecided, since the lowest states are too close to rank with confidence. One of them has opposed spins and no net moment, and the values are for another. V spins are parallel out to 3.85 Å, and opposed in all of the V1–V1 pairs at 3.95 Å and in all of the V2–V2 pairs at 3.95 Å. The pairs of V spins that O bridges at over 140° are V–O–V at 3.85 Å (154°), all parallel; and V–O–V at 3.95 Å (153°), all opposed.", "This is the lowest state found from 51 collinear starts. The list's distances and energies, per Ce or V atom, are from rougher runs with fewer k-points, on the structure to which parallel spins first relaxed. With the two compared states relaxed and with the full k-points, this state lies 6.0 meV per Ce or V atom below parallel spins. The order that is lowest in the list was relaxed too, and ended clearly higher. The gap depends on the order: in r²SCAN+U and on the same k-points, another state, with opposed spins and no net moment, has a gap that is 0.10 eV wider. The list leaves out further states, from −4.3 up.", "Parallel spins gain 11.5 meV per Ce or V atom by a distortion that changes the crystal's symmetry, to which an opposed order led, and the comparison allows for that. Much of that gain may come from another filling of the f orbitals, and not from the atoms' moves.", "The electrons with a U may settle in several states, and this is the lowest that a search found in this cell. The orbitals with a U have less symmetry than the starting structure, and the atoms were free to follow. The moment on Ce is the spin alone, without the orbital moment, which opposes the spin and is usually larger. A run that starts from free atoms' orbitals, with high parallel spins, ends instead in a metal. That lies 8 meV per atom above the lowest state that a search of the orbitals finds, with both on a starting guess that a learned potential had relaxed and DFT hadn't."]}}